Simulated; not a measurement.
{"formula": "SrHfN2", "space_group": "R-3m", "property": "Bader charges", "method": {"name": "r²SCAN, with Bader's analysis of the density", "program": "our DFT code", "known_error": "In our tests on over 100 crystals, our DFT code's and VASP's mean charges of an element differed by 0.01 e in the median, and by about 0.3 e at most, in perchlorates, where our DFT code's match a calculation with all the electrons."}, "notes": ["A Bader charge is not an oxidation state: in a salt it's usually smaller, and in an alloy it also counts how the atoms share the space.", "Our own script averages the atoms' charges, and gives any maximum of the density on a bond between two like atoms of a non-metal or metalloid to those atoms.", "The values leave out spin–orbit coupling.", "The remaining notes are on the crystal's structure and ground state.", "A real form can lie above another if it is made at high pressure or temperature. DFT can also misrank two forms, as r²SCAN puts rutile above anatase, and hcp Co above bcc."], "caution": "The crystal's structure or ground state is in some doubt; see the notes after the results.", "structure": {"cell": {"a": 3.341, "c": 17.712}, "sites": [["Sr", "3a", 0, 0, 0], ["Hf", "3b", 0, 0, 0.5], ["N", "6c", 0, 0, 0.2328]], "relaxed_in": "r²SCAN", "starting_structure": "a calculated one from the Materials Project"}, "values": {"mean_charges_e": {"Sr": 1.41, "Hf": 2.38, "N": -1.89}, "mean_basin_volumes_Å3": {"Sr": 15.9, "Hf": 11.0, "N": 15.1}}, "ground_state": {"method": "r²SCAN", "program": "our DFT code", "energy_above_hull_meV_per_atom": 17, "magnetic_order": "none"}, "notes_on_the_results": {"notes": ["The remaining notes are on the crystal's structure and ground state.", "The crystal lies 17 meV per atom above another structure of this formula, one from the Materials Project in space group P4/nmm.", "At its size, the gap in r²SCAN is typically 20 to 40% too narrow, by our tests, and can be under half the real one."]}, "run_times": {"this_property": ["Our DFT code, r²SCAN single point with Bader charges (4 atoms, 864 k-points): 7 s on 4 vCPUs (AMD EPYC)."]}}